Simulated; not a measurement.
{"defect": "a vacancy of S", "passivant": "F", "place": "1.5 Å into the monolayer MoS₂ from interface 1, monolayer MoS₂ under amorphous Al₂O₃", "stack": "amorphous Al₂O₃ on monolayer MoS₂", "series": ["the passivants of one S vacancy (at S24, a vacancy of S) in a stack of amorphous Al₂O₃ on monolayer MoS₂, by the passivant"], "model": "The clean cell has 210 atoms and is 12.7 × 11.0 Å in the plane. It repeats 6 Å of monolayer MoS₂ and 13 Å of amorphous Al₂O₃, with no vacuum. The periodic stack alternates unstrained monolayer MoS₂ with amorphous Al₂O₃, whose outermost O atoms are 11 Å apart, across van der Waals gaps. The oxide's faces have 2.9 hydroxyl groups per nm². The oxide was melted and quenched alone, between flat walls, on the learned potential NEP89, and then annealed on the learned potential PET-MAD, while a restraint kept the film from polarising along the normal. This one was chosen from 8 that r²SCAN+rVV10 relaxed, by their energies, gaps, built-in fields and odd coordinations. r²SCAN+rVV10 aged it by keeping whichever of 168 local disturbances lowered it, and relaxed its atoms and its period. It is one model of many possible local structures. The disorder of so small a cell leaves a built-in field of about 0.4 V/nm in the film, in HSE06, which shifts its levels with depth.", "method": "Plane-wave PAW DFT in our DFT code, with waves that fade out about a cutoff of 510 eV and end at 561, the one k-point (¼, ¼, ¼) and 0.01 eV of Gaussian smearing. The meta-GGA r²SCAN and the screened hybrid HSE06 each relaxed all the atoms, at a fixed lattice. In this stack r²SCAN has rVV10 and HSE06 has D3(BJ), and the others have no dispersion. In the model that corrects for periodic images, the sheet has its bulk crystal's permittivities over one layer's spacing, and a further 0.6 Å of vacuum, with smoothed edges, parts it from the insulator on each side. That width was fitted to the far atoms' potentials in 58 charged states of such stacks with glasses, and in five with h-BN. The learned potential PET-MAD, which knows no charge, relaxed 48 starts of the bare defect and 42 with the passivant, and proposed their forms. Rough neutral single points, and then the relaxed states' orbitals, suggested which charges could be stable with the Fermi level between about -0.3 and 2.4 eV on HSE06's scale below. No charge past ±4 was tried, nor past ±2 in a cell that differs from the clean one only by an O atom or an added H. r²SCAN relaxed the likeliest forms, and any that were built by rule, with the charge +4, +3, +2, +1, 0, −1, −2, −3 or −4 when bare and +1, 0, −1, −2, −3 or −4 with the passivant. In each charge that the bare defect or the passivated one held, it also relaxed any new form among the lowest two that another learned potential found from those forms and 32 or more distortions. For the bare and the passivated defect that search had two rounds, whose starts and forms are counted together, repeats included. The second had more and other distortions, and handed up to twice as many forms to r²SCAN. HSE06 relaxed the lowest of them, and further starts. Each charge's lowest state was then solved again with a free spin and a search for lower electronic states. A charge counts only if it stays at the defect, and its periodic images are removed by this study's own solution of Komsa and Pasquarello's model for layered dielectrics. The single points are only of the charges that HSE06 holds. So small a cell can't show a shallow level. A layer's band edges are calculated apart, in the same functional on a k-mesh, and lined up by the potential at its inner atoms. They are the bulk material's, and lack a thin layer's confinement, though a monolayer's are those of the lone sheet. A crystal's have r²SCAN's shift from spin–orbit coupling, which nothing else has, and a glass's lie in the tails of its bands. No energy has vibrations or temperature.", "known_errors": "Against 10 measured activation energies of H₂'s reaction with dangling bonds and of the H's loss, with zero-point terms, HSE06 was 0.35 eV off on average (16% of their size). That missed our marks, but beat predicting no change between like cases. The others' mean misses were: HISS 0.36 eV (17%), r²SCAN 0.39 eV (18%). At the Si and Ge of a channel, its barriers counted from H₂ in the gas were on average 0.33 eV too low (21%), and its energies to free an H atom 0.48 eV too high (18%). Some of the measured barriers count from H₂ dissolved in the oxide, which could move that first error by 0.1 eV (6%) either way. Those are all in Si, SiGe, SiC or SiO₂, and no other material's, passivant's or step's energy was checked. r²SCAN's anharmonic X–H stretches were on average 2.6% from 12 measured ones, some of them on free surfaces. That failed our check, as it did no better between like cases than predicting no change. Against 10 measured levels of dangling bonds at Si and SiC under SiO₂, HSE06 was 0.58 eV off on average (28% of the gap). That failed our check, as it did no better between like cases than predicting no change. On Si its +1/0 levels were on average 0.31 eV too low (28%), and its 0/−1 levels 0.13 eV too high (12%). On SiC those of a C adatom over a second-layer C, which may not be the measured centre, were 2.01 eV too high (62%). Against 46 measured levels of main-group defects in bulk crystals, placed in the middle of such stacks' channels, HSE06 gave a value for 43, and was 0.13 eV off on average (7% of the gap). That missed our marks, but beat predicting no change between like cases. Against 24 measured levels of transition metals placed likewise, HSE06 was 0.18 eV off on average (13% of the gap). That passed our check. Against 9 measured levels in insulators, which are less surely assigned, HSE06 gave a value for 7, and was 0.54 eV off on average (8% of the insulator's calculated gap), mostly too low. That missed our marks, but beat predicting no change between like cases. Against 36 measured valence offsets at insulators, HSE06 was 0.73 eV off on average (36% of their size), mostly too low. That missed our marks, but beat predicting no change between like cases. HSE06's isotropic hyperfine couplings were a median of 22% from 9 measured ones. That missed our marks, but beat predicting no change between like cases. This stack's HSE06 barrier for holes from MoS₂ into amorphous Al₂O₃, as a mean over its interfaces, is 2.48 eV (75%) under one laboratory's measurement, which was probably on sapphire. A 4×4 k-mesh moved r²SCAN's formation energies of seven defects by up to 0.03 eV (about 1%) in a stack on Si that is 12 Å wide, and a Si vacancy's by 0.18 eV (about 5%) in one of 11 Å. The search for forms had one round unless the method says two, and it can miss a lower one, above all in a glass. After one round, a harder search put some charge over 0.1 eV lower in r²SCAN in 18 of 70 random defects, by 0.55 eV on average (19% of those formation energies) and up to 1.3. After two, a third round did so in 8 of 50 others, by 0.47 eV on average (23% of those formation energies) and up to 1.0. A state with fewer than two unpaired electrons had our DFT code's light search for lower electronic states, and its standard one lowered none of 180 such states. In 139 defects, VASP's r²SCAN levels on the same structures differed by 0.02 eV on average (0.8% of the first layer's HSE06 gap). In 73 cases drawn at random, a wider search from another seed found a passivated form over 0.1 eV lower in r²SCAN for 21, by up to 3.44 eV (74% of its binding energy). In 69 cases, VASP's r²SCAN binding energy on the same structures differed by 0.03 eV on average (0.5%).", "notes": ["The lone interstitial: In HSE06's charge 0 it brings the new bonds Al49–O129, Al52–F211, Al58–O141, Al66–O116, Al70–O190, Al70–F211 and Al99–O135. In HSE06's charge −1 it brings the new bonds Al49–O129, Al52–F211, Al66–O116, Al70–O190, Al70–F211, Al99–O135 and Al103–O177. In HSE06's charge 0 and −1 the stack has rebonded well beyond the defect, and an atom over 5 Å away has moved by over 1 Å. Its energy and levels include that rearrangement.", "Bare: HSE06's charge −1 has opposed spins, and is a broken-symmetry state."], "conventions": "Edges, levels and orbitals count from each functional's own valence edge of monolayer MoS₂, where that layer comes nearest to the bare defect, though a lone interstitial inside that layer counts from the edge at its own place. A built-in field makes that edge vary with depth, which moves any energy that changes the charge. A binding energy is what it takes to remove the passivant, and a reaction energy is negative where passivation gives energy off. An energy at an edge or at mid-gap has the Fermi level there in monolayer MoS₂, and each defect in its lowest held charge. Atoms keep their numbers in the clean stack, added ones follow those, and z runs across the layers. Each near atom is at its periodic image nearest the defect, so a bond may cross the cell's edge. An IAO charge is an atom's charge in our DFT code's intrinsic atomic orbitals.", "band_edges_eV": {"HSE06": {"monolayer MoS₂": {"valence": 0.0, "conduction": 2.12}, "amorphous Al₂O₃": {"valence": -0.53, "conduction": 4.9}}, "HISS": {"monolayer MoS₂": {"valence": 0.0, "conduction": 2.14}, "amorphous Al₂O₃": {"valence": -1.05, "conduction": 5.46}}, "TASK": {"monolayer MoS₂": {"valence": 0.0, "conduction": 1.76}, "amorphous Al₂O₃": {"valence": -0.02, "conduction": 6.09}}, "r²SCAN": {"monolayer MoS₂": {"valence": 0.0, "conduction": 1.73}, "amorphous Al₂O₃": {"valence": -0.01, "conduction": 4.28}}}, "binding_energy_eV": {"against a free F atom": {"with both in charge +1": {"HSE06": 5.42, "HISS": 5.47}, "with both in charge 0": {"HSE06": 4.32, "HISS": 4.45, "r²SCAN": 4.49}, "with both in charge −1": {"HSE06": 3.74, "HISS": 3.51, "r²SCAN": 4.04}, "at the valence edge": {"HSE06": 5.42, "HISS": 5.47, "r²SCAN": 5.6}, "at mid-gap": {"HSE06": 4.47, "HISS": 4.47, "r²SCAN": 4.74}, "at the conduction edge": {"HSE06": 3.67, "HISS": 3.34, "r²SCAN": 4.04}}}, "reaction_energy_at_mid-gap_eV": {"exchanging atoms with F₂ molecules": {"HSE06": -3.7, "HISS": -3.82, "r²SCAN": -3.88}, "from HF, giving off 1/2 H₂": {"HSE06": -0.79, "HISS": -0.78, "r²SCAN": -1.06}}, "effect on the gap of monolayer MoS₂": {"bare, it has a deep level in the gap; with the passivant, it has a deep level in the gap": ["HSE06", "HISS", "TASK", "r²SCAN"]}, "lowest_held_charges_as_the_Fermi_level_rises_through_that_gap": {"bare": {"HSE06": ["+1", "0", "−1", "−2"], "HISS": ["+1", "0", "−1", "−2"], "TASK": ["0", "−1"], "r²SCAN": ["0", "−1"]}, "passivated": {"HSE06": ["+1", "0", "−1"], "HISS": ["+1", "0", "−1"], "TASK": ["+1", "0"], "r²SCAN": ["+1", "0", "−1"]}}, "charge_transition_levels_eV": {"bare": {"+1/0": {"HSE06": 0.11, "HISS": 0.07}, "0/−1": {"HSE06": 1.4, "HISS": 1.14, "TASK": 1.44, "r²SCAN": 1.27}, "−1/−2": {"HSE06": 2.06, "HISS": 1.97, "TASK": 2.06, "r²SCAN": 1.83}}, "passivated": {"+1/0": {"HSE06": 1.22, "HISS": 1.1, "TASK": 1.41, "r²SCAN": 1.11}, "0/−1": {"HSE06": 1.98, "HISS": 2.08, "TASK": 2.08, "r²SCAN": 1.72}}}, "agreement_of_the_functionals": {"spread_of_the_binding_energy_at_mid-gap": "0.27 eV, or 6% of HSE06's binding energy", "all_give_the_reaction_with_the_elements_one_sign": true}, "bare_at_mid-gap_in_HSE06": [{"charge": "0", "net_spin_moment_mu_B": 0, "atoms": [{"atom": "Mo38", "bonds_angstrom": {"S25": 2.354, "S27": 2.37, "S28": 2.371, "S40": 2.373, "S39": 2.382}, "iao_charge": 0.37, "iao_charge_in_the_clean_stack": 0.41}, {"atom": "Mo35", "bonds_angstrom": {"S25": 2.355, "S22": 2.374, "S37": 2.375, "S21": 2.383, "S36": 2.384}, "iao_charge": 0.38, "iao_charge_in_the_clean_stack": 0.41}, {"atom": "Mo23", "bonds_angstrom": {"S25": 2.356, "S11": 2.364, "S14": 2.381, "S13": 2.381, "S10": 2.383}, "iao_charge": 0.38, "iao_charge_in_the_clean_stack": 0.41}], "distances_across_the_defect_angstrom": {"Mo38–Mo35": 3.07, "Mo38–Mo23": 3.07, "Mo35–Mo23": 3.08}, "largest_move_of_a_host_atom_angstrom": {"within 5 Å": 0.14, "beyond": 0.1}, "localised_orbitals": [{"eV": -0.17, "spin": "both", "filling": 1.0, "share_on_the_near_atoms": 0.47, "largest_shares": {"Mo23": 0.1, "Mo35": 0.1, "Mo38": 0.1, "Mo41": 0.04}}, {"eV": 1.76, "spin": "both", "filling": 0.0, "share_on_the_near_atoms": 0.74, "largest_shares": {"Mo35": 0.23, "Mo38": 0.2, "Mo23": 0.14}}, {"eV": 1.79, "spin": "both", "filling": 0.0, "share_on_the_near_atoms": 0.76, "largest_shares": {"Mo23": 0.24, "Mo38": 0.18, "Mo35": 0.16}}], "included_correction_for_periodic_images_eV": 0.0}], "passivated_in_HSE06": [{"charge": "+1", "net_spin_moment_mu_B": 0, "atoms": [{"atom": "F211", "bonds_angstrom": {"Mo38": 2.191, "Mo35": 2.197, "Mo23": 2.199}, "bond_angles_degrees": [91.7, 91.8, 91.8], "iao_charge": -0.49}], "new_bonds_angstrom": {"Mo23–F211": 2.2, "Mo35–F211": 2.2, "Mo38–F211": 2.19}, "largest_move_of_a_host_atom_angstrom": {"within 5 Å": 0.19, "beyond": 0.44}, "included_correction_for_periodic_images_eV": 0.06, "near_atoms_angstrom": {"F211": [-0.03, 0.22, -0.14], "Mo35": [1.55, -0.7, -1.37], "Mo23": [-1.61, -0.69, -1.38], "Mo38": [-0.02, 2.03, -1.37], "S25": [-0.02, 0.21, -2.91], "S21": [1.54, -2.5, 0.2], "S10": [-1.6, -2.47, 0.21], "S36": [3.11, 0.21, 0.19], "S13": [-3.17, 0.22, 0.17], "S39": [1.53, 2.95, 0.18], "S27": [-1.6, 2.93, 0.14], "Mo20": [-0.03, -3.41, -1.34], "Mo45": [3.12, 2.04, -1.35], "Mo26": [-3.19, 2.04, -1.38], "O167": [-0.94, 0.7, 3.87], "S22": [1.57, -2.51, -2.89], "S11": [-1.64, -2.51, -2.87]}}, {"charge": "0", "net_spin_moment_mu_B": 1, "atoms": [{"atom": "F211", "bonds_angstrom": {"Mo35": 2.133, "Mo23": 2.133}, "bond_angles_degrees": [94.3], "iao_charge": -0.52}, {"atom": "Mo38", "bonds_angstrom": {"S28": 2.353, "S40": 2.355, "S25": 2.359, "S27": 2.378, "S39": 2.389}, "iao_charge": 0.46, "iao_charge_in_the_clean_stack": 0.41}], "new_bonds_angstrom": {"Mo23–F211": 2.13, "Mo35–F211": 2.13}, "largest_move_of_a_host_atom_angstrom": {"within 5 Å": 0.18, "beyond": 0.15}, "hirshfeld_spins": {"Mo38": 0.79}, "hyperfine_couplings_MHz": [{"atom": "F211", "isotope": "F-19", "isotropic": 379.2, "principal_values": [286.8, 288.4, 562.4]}, {"atom": "Mo38", "isotope": "Mo-95", "isotropic": 59.3, "principal_values": [17.3, 58.8, 101.8]}, {"atom": "Mo26", "isotope": "Mo-95", "isotropic": -6.3, "principal_values": [-9.9, -6.1, -2.9]}, {"atom": "Mo45", "isotope": "Mo-95", "isotropic": -4.9, "principal_values": [-8.7, -4.5, -1.4]}], "localised_orbitals": [{"eV": 0.51, "spin": "up", "filling": 1.0, "share_on_the_near_atoms": 0.76, "largest_shares": {"Mo38": 0.41, "F211": 0.07}}], "included_correction_for_periodic_images_eV": 0.0}, {"charge": "−1", "net_spin_moment_mu_B": 0, "atoms": [{"atom": "F211", "bonds_angstrom": {"Mo23": 2.126, "Mo35": 2.13}, "bond_angles_degrees": [92.6], "iao_charge": -0.53}], "new_bonds_angstrom": {"Mo23–F211": 2.13, "Mo35–F211": 2.13, "Al99–O135": 2.1}, "largest_move_of_a_host_atom_angstrom": {"within 5 Å": 0.31, "beyond": 0.44}, "localised_orbitals": [{"eV": 1.6, "spin": "both", "filling": 1.0, "share_on_the_near_atoms": 0.77, "largest_shares": {"Mo38": 0.44}}], "included_correction_for_periodic_images_eV": 0.02}], "higher_forms_with_the_passivant": {"charge −1": {"r²SCAN": [{"eV_higher": 0.03, "net_spin_moment_mu_B": 0, "new_bonds_angstrom": {"Mo23–F211": 2.15, "Mo38–F211": 2.17}}]}}, "charges_tried_and_not_held_with_the_passivant": {"r²SCAN": {"−4": "an electron lay in the stack's own empty states, wholly or in part"}}, "run_times": ["r²SCAN relaxation in our DFT code, 98 runs (209 to 211 atoms): 71 to 2,871 s each on 16 vCPUs (AMD EPYC, AMD EPYC 9755, Intel Xeon, Intel Xeon 6975P-C).", "search of the defect's forms with the learned potential PET-MAD, 6 runs (209 to 211 atoms): 133 to 335 s each on 16 vCPUs (AMD EPYC, Intel Xeon).", "r²SCAN single point with a search for lower states in our DFT code, 14 runs (209 to 211 atoms): 203 to 1,558 s each on 16 vCPUs (AMD EPYC, Intel Xeon, Intel Xeon 6975P-C).", "r²SCAN rough single points on the proposed forms in our DFT code, 10 runs (209 to 211 atoms): 27 to 256 s each on 16 vCPUs (AMD EPYC, AMD EPYC 9755, Intel Xeon).", "relaxations with a learned potential, and not DFT, 26 runs (209 to 211 atoms): 5 to 29 s each on one shared H100.", "HSE06 relaxation in our DFT code, 12 runs (209 to 210 atoms): 417 to 2,511 s each on 16 vCPUs (AMD EPYC, AMD EPYC 9755, Intel Xeon, Intel Xeon 6975P-C).", "HSE06 single point with a search for lower states in our DFT code (210 atoms): 40 s on one H200.", "HSE06 single point with a search for lower states in our DFT code, 10 runs (209 to 211 atoms): 1,006 to 5,719 s each on 16 vCPUs (AMD EPYC, Intel Xeon, Intel Xeon 6975P-C).", "HISS single point with a search for lower states in our DFT code, 4 runs (209 atoms): 87 to 114 s each on one H100.", "HISS single point with a search for lower states in our DFT code (210 atoms): 93 s on one H200.", "TASK single point with a search for lower states in our DFT code, 4 runs (209 atoms): 18 to 31 s each on one H100.", "TASK single point with a search for lower states in our DFT code, 4 runs (210 atoms): 315 to 743 s each on 16 vCPUs (AMD EPYC, Intel Xeon).", "r²SCAN relaxation in our DFT code, 3 runs (210 atoms): 14 to 17 s each on one H100.", "HISS single point with a search for lower states in our DFT code, 3 runs (210 atoms): 1,410 to 10,946 s each on 16 vCPUs (AMD EPYC, Intel Xeon).", "HSE06 relaxation in our DFT code, 8 runs (211 atoms): 22 to 48 s each on one H100."]}